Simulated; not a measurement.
{"formula": "MnFe2O4", "space_group": "Fd-3m", "property": "the elastic constants, and the bulk, shear and Young's moduli, in a hybrid", "method": {"name": "small strains in a hybrid, starting from the crystal as relaxed in HSEsol", "program": "dft", "run_in": "HSEsol", "as_run": ["The DFT code strained the relaxed crystal in HSEsol. Its stresses aren't corrected for its coarse k-mesh, since r²SCAN may not hold this insulator's state."], "in_general": "The crystal is strained slightly along each independent direction, in the hybrid that relaxed it and its own magnetic order. Each cell's atoms are relaxed on a coarse k-mesh, and r²SCAN's change of stress on a fine one corrects for that, except in a magnetic or correlated insulator, or where a strain nearly closes r²SCAN's gap. The moduli are Hill's means at 0 K. The DFT code relaxes the crystal and each strained cell's atoms, and gives the stresses. Our own scripts combine them and fit the constants.", "caveats": ["It is calculated as a normal spinel, with all the Mn on the tetrahedral sites. Real samples are partly inverted."]}, "caution": "Some of these results are doubtful; see the notes after them.", "structure": {"origin_choice": 2, "cell": {"a": 8.431}, "sites": [["Mn", "8a", 0.125, 0.125, 0.125], ["Fe", "16d", 0.5, 0.5, 0.5], ["O", "32e", 0.2612, 0.2612, 0.2612]], "relaxed_in": "HSEsol", "starting_structure": "a measured one from the Crystallography Open Database"}, "values": {"bulk_modulus_in_GPa": 185, "shear_modulus_in_GPa": 68, "Young's_modulus_in_GPa": 183}, "notes_on_the_results": {"notes": ["The DFT code strained the relaxed crystal in HSEsol. Its stresses aren't corrected for its coarse k-mesh, since r²SCAN may not hold this insulator's state.", "Elastic constants in GPa (atoms relaxed under strains of about 1%): C₁₁ = 246, C₁₂ = 155, C₄₄ = 90.3.", "A polycrystal, by Hill's mean: bulk modulus 185 GPa, shear modulus 68.3 GPa, Young's modulus 183 GPa, Poisson's ratio 0.34."]}, "run_times": {"this_calculation": ["HSEsol relaxation in a fixed cell for the elastic constants, 3 runs (14 atoms, 5×5×5 k-mesh, spin-polarised): from 1.9 min (1 step) to 16 min (6 steps) on 16 vCPUs, summing to 27 min."]}}